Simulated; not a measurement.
{"formula": "BaAg2GeTe3S", "space_group": "P1", "property": "spin–orbit splittings at the band edges", "method": {"name": "r²SCAN with spin–orbit coupling", "program": "dft", "known_error": "In our tests on 11 semiconductors with no atom heavier than tellurium, r²SCAN's split-off energies were typically 5% under the measured ones (in Carrier and Wei, arXiv:cond-mat/0403409), while its gaps are usually too narrow, and its spin splittings have had only one test against measurement (Sakano et al., arXiv:1205.3005)."}, "notes": ["The bands, and so the gap, were made self-consistent with spin–orbit coupling, with no atom moved.", "Coordinates of k are in the reciprocal axes of the conventional cell.", "The remaining notes are on the crystal's structure and ground state.", "r²SCAN+rVV10 puts Cu's and Ag's filled d levels too high, so such a compound's gap is typically 0.6 to 1.1 eV too narrow, and can close."], "caution": "Some of these results are doubtful; see the notes after them.", "structure": {"cell": {"a": 6.524, "b": 7.013, "c": 6.829, "alpha": 114.2, "beta": 114.47, "gamma": 98.97}, "sites": [["Ag", "1a", 0, 0, 0], ["Ag", "1a", 0.2542, 0.241, 0.8432], ["Ba", "1a", 0.2477, 0.6668, 0.5414], ["Ge", "1a", 0.6744, 0.2162, 0.5119], ["Te", "1a", 0.6694, 0.2011, 0.1248], ["Te", "1a", 0.7518, 0.8579, 0.4951], ["Te", "1a", 1.0478, 0.5688, 0.9251], ["S", "1a", 0.3159, 0.2054, 0.4721]], "relaxed_in": "r²SCAN+rVV10", "starting_structure": "a calculated one from the Open Quantum Materials Database"}, "values": {"r²SCAN_gap_without_the_coupling_eV": 0.25, "r²SCAN_gap_with_the_coupling_eV": 0.25, "valence_top_at": "near k = (0.43, 0.51, −0.49)", "conduction_bottom_at": "near k = (0.5, 0.48, −0.51)", "valence_spin_splitting_meV": 61, "valence_spin_splitting_coefficient_α_eV_Å": 0.67, "conduction_spin_splitting_meV": 38, "conduction_spin_splitting_coefficient_α_eV_Å": 0.68}, "ground_state": {"method": "r²SCAN+rVV10", "program": "dft", "energy_above_hull_meV_per_atom": 49, "magnetic_order": "none"}, "notes_on_the_results": {"notes": ["r²SCAN's gap with the coupling, 0.25 eV, is well under HSE06's with spin–orbit coupling, 0.65, which can make the spin splittings many times too large.", "Without the coupling, neither edge is a threefold level that lies clear of the other bands, so no split-off energy is given.", "Spins at the valence edge: the band's two branches lie 61 meV apart. The edge lies 0.075 Å⁻¹ from the zone-boundary point k = (0.5, 0.5, −0.5), where time reversal makes them meet, and 26 meV higher than the band there. Near that point they part by 2αk, with a linear coefficient α of 0.67 eV Å roughly along [1 1 1] and 0.27 across it. The edge's offset is partly in a direction with less splitting, and parts the levels only as 0.053 Å⁻¹ would at the largest α. The spins mix Rashba's pattern with a radial one. Their component along any one axis makes up at most 82% of their squared length, with each direction of k weighted by its splitting squared. But the spin–orbit field that splits the branches keeps less to one axis than the spins do, since they follow it more fully along some axes than along others. The field's share, which is the largest α² over the sum of α² along α's three principal axes, is 79%, and counts as the overall share. Rashba's pattern makes up 28% of the spins' squared length, with the same weights.", "Spins at the conduction edge: the band's two branches lie 38 meV apart. The edge lies 0.031 Å⁻¹ from the zone-boundary point k = (0.5, 0.5, −0.5), where time reversal makes them meet, and 12 meV lower than the band there. Near that point they part by 2αk, with a linear coefficient α of 0.68 eV Å roughly along [2 3 2], 0.13 roughly along [3 0 −2], and 0.07 at right angles to both. The spins keep mostly to one axis, roughly along [2 1 0]. Their component along it makes up 97% of their squared length, with each direction of k weighted by its splitting squared. Rashba's pattern makes up 39% of the spins' squared length, with the same weights.", "The remaining notes are on the crystal's structure and ground state.", "The crystal's relaxation moved far from the starting structure."]}, "run_times": {"this_property": ["r²SCAN single point (8 atoms, 48 k-points): 16 s on 4 vCPUs (AMD EPYC).", "r²SCAN single point (8 atoms, 180 k-points): 12 s on 16 vCPUs (AMD EPYC).", "r²SCAN single point with band energies (8 atoms, 100 k-points, bands at 301 k-points): 27 s on 16 vCPUs (AMD EPYC).", "r²SCAN single point with band energies, 2 runs (8 atoms, 100 k-points): 30 s (bands at 15 k-points) and 32 s (bands at 24 k-points) on 4 vCPUs (AMD EPYC).", "r²SCAN+SOC single point with band energies (8 atoms, 4×4×4 k-mesh, with a search for the band edges over many further k-points): 62 s on 16 vCPUs (AMD EPYC).", "Together these used 32 vCPU-minutes."]}}